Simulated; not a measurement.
{"formula": "Cu2NiO2", "space_group": "C2/c", "property": "band gap", "method": {"name": "HSE06, without phonons or spin–orbit coupling", "program": "dft", "known_error": "In our tests on 44 magnetic insulators of 3d metals, HSE06 missed the measured gap, mostly an edge of absorption, by 0.7 eV on average, and was usually too wide."}, "notes": ["Whether the gap is direct is judged in the zone of the magnetic cell, which is twice as large as the crystal's primitive cell and folds its bands.", "HSE06 can hold up moments and open a false gap in a compound that is really a metal, as many with one d electron or a mixed valence are.", "The remaining notes are on the crystal's structure and ground state.", "r²SCAN binds monovalent Cu in oxides too weakly against divalent Cu and the metal, by about 0.1 eV for each Cu atom in our test against measurement. So it makes Cu₂O unstable against CuO and Cu, though the real one is stable.", "r²SCAN can choose the wrong magnetic order, or give one to a crystal that really has none."], "values": {"band_gap_eV": 1.91, "gap_type": "indirect", "least_direct_gap_eV": 1.94}, "structure": {"cell": {"a": 7.476, "b": 8.284, "c": 5.257, "beta": 130.43}, "sites": [["Cu", "4a", 0, 0, 0], ["Cu", "4c", 0.25, 0.25, 0], ["Ni", "4e", 0, 0.4277, 0.25], ["O", "8f", 0.1977, 0.4192, 0.7321]], "relaxed_in": "r²SCAN", "starting_structure": "a calculated one from the Alexandria database"}, "ground_state": {"method": "r²SCAN", "program": "dft", "energy_above_hull_meV_per_atom": 157, "band_gap_eV": 0.51, "magnetic_order": "antiferromagnetic"}, "notes_on_the_results": {"notes": ["The remaining notes are on the crystal's structure and ground state.", "Another structure of this formula, one built by analogy with a form of Ag₂NiO₂, in space group R-3m, lies 14 meV per atom below the crystal."]}, "run_times": {"this_property": ["HSE06 single point with band energies (20 atoms, 32 k-points, bands at 1 k-point, spin-polarised): 81 s on 16 vCPUs (AMD EPYC)."]}}